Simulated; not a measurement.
{"formula": "Cs2RhCl2F4", "space_group": "I4/mmm", "property": "magnetic ordering temperature, exchange couplings and magnons", "method": {"name": "r²SCAN fit to collinear orders' energies, with a classical Monte Carlo", "program": "The DFT code and UppASD 6.0.2", "known_error": "On insulators in our tests, it came within a quarter of the measured ordering temperature for 8 of 17, and was mostly too high."}, "notes": ["These values belong to the calculated collinear order, which may well not be the real one, and another order would have others.", "The couplings are from the energies of collinear orders, with the relaxed crystal held. 12 runs were made, in cells of up to 36 atoms. The k-meshes have 24 to 48 points.", "The model leaves out anisotropy, which can hold a collinear order against a small gain.", "The Curie–Weiss temperature is much rougher than an ordering temperature, and can have the wrong sign where couplings compete.", "A coupling's neighbours are the number of such pairs that an atom of its first site has, on average.", "With the same couplings, quantum spins S would have mean-field and Curie–Weiss temperatures (S + 1)/S times as large as these classical ones.", "The remaining notes are on the crystal's structure and ground state.", "r²SCAN can choose the wrong magnetic order, or give one to a crystal that really has none."], "caution": "Some of these results are doubtful; see the notes after them.", "structure": {"cell": {"a": 7.018, "c": 8.477}, "sites": [["Cs", "4d", 0, 0.5, 0.25], ["Rh", "2a", 0, 0, 0], ["Cl", "4e", 0, 0, 0.276], ["F", "8h", 0.1927, 0.1927, 0]], "relaxed_in": "r²SCAN", "starting_structure": "a calculated one from the Alexandria database"}, "values": {"curie_temperature_K": null, "mean_field_temperature_K": null, "curie_weiss_temperature_K": -0.37, "model_keeps_the_order": false, "magnon_bandwidth_meV": null, "mean_spins_with_what_they_induce_μB": {"Rh": 1.0}, "chief_couplings": [{"pair": "Rh–Rh", "distance_Å": 6.53, "neighbours": 8, "J_meV": -0.01}, {"pair": "Rh–Rh", "distance_Å": 7.02, "neighbours": 4, "J_meV": 0.0}, {"pair": "Rh–Rh", "distance_Å": 8.48, "neighbours": 2, "J_meV": 0.0}]}, "ground_state": {"method": "r²SCAN", "program": "dft", "energy_above_hull_meV_per_atom": 7, "magnetic_order": "ferromagnetic", "kind_of_order_is_decided_in_this_method": false}, "notes_on_the_results": {"notes": ["They are fitted to E = −Σ J e·e over pairs of unit vectors, so a positive J favours parallel spins. There are 3 couplings, out to 8.5 Å, which take in those of longer bonds. The fit misses the energies by 0.00 meV per spin, where those energies span 0.09 meV per spin. One of the orders lies 0.09 meV per spin below the calculated order.", "All of one atom's couplings add up to: Rh −0.10 meV.", "Cooled in UppASD, the model ends in another collinear order, 0.09 meV per spin below this order. In that state the Rh–Rh pairs at 6.53 Å that are parallel in this order have a mean cosine of −1.00.", "In a classical Monte Carlo (UppASD) the cooled state orders at 0.25 K, against 0.33 K in mean field. Since that state isn't the collinear order that was calculated, neither of its temperatures is given as a value.", "The remaining notes are on the crystal's structure and ground state.", "The magnetic order is undecided, since the lowest states are too close to rank with confidence.", "The gap depends on the order: in r²SCAN and on the same k-points, another state, with opposed spins and no net moment, has a gap that is 0.09 eV wider.", "Without a U, the gap in r²SCAN of a compound with moments on an open d shell can be several times too narrow.", "The ground state leaves out spin–orbit coupling, which is strong on Rh, and can change or remove the moments, and with them the order and any gap."]}, "run_times": {"this_property": ["r²SCAN single point, 8 runs (spin-polarised): from 12 s (18 atoms, 48 k-points) to 20 s (36 atoms, 32 k-points) on 16 vCPUs (Intel Xeon), summing to 2.1 min.", "r²SCAN single point, 4 runs (18 atoms, 48 k-points, spin-polarised): 29 to 37 s each on 4 vCPUs (Intel Xeon), summing to 2.3 min.", "UppASD, classical Heisenberg Monte Carlo temperature scan with the model's ground state (1 spin and 7 couplings per cell, supercells of some thousands of spins): 26 s on 16 vCPUs (AMD EPYC).", "Together these used 50 vCPU-minutes."]}}